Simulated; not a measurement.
{"formula": "Mg2Ni2In", "space_group": "Immm", "property": "electric field gradients and quadrupole couplings", "method": {"name": "r²SCAN", "program": "our DFT code", "known_error": "In our tests on 74 crystals, 83 quadrupole couplings of various elements lay typically 10% from the measured ones, and within 25% four times in five, though small ones can be far off."}, "notes": ["The gradients are for atoms at rest. Vzz is the tensor's principal value of largest size. A coupling is the size of eQVzz/h, for the isotope's tabulated quadrupole moment Q (Stone, IAEA, INDC(NDS)-0833, 2021).", "Spin–orbit coupling is left out, which can move the gradients at and beside In. In our tests it moved some heavy elements' by next to nothing, and Bi's in Bi₂Se₃ by over half.", "The gradient at Ni is less sure than the known error says. In our repeats of gradients over 0.3 × 10²¹ V/m² that passed our other checks, our DFT code's and VASP's sizes differed by over a quarter at 17 of 48 sites of Ni and 12 of 44 of Ir, against 4% of all others."], "caution": "Some of these results are doubtful; see the notes after them.", "values": {"sites": {"Mg": {"Vzz_1e21_V_per_m2": 0.88, "asymmetry": 0.99, "isotope": "25Mg", "quadrupole_coupling_size_MHz": 4.23, "highest_NQR_line_MHz": 1.12}, "Ni": {"Vzz_1e21_V_per_m2": -1.2, "asymmetry": 0.32, "isotope": "61Ni", "quadrupole_coupling_size_MHz": 4.71, "highest_NQR_line_MHz": 2.4}, "In": {"Vzz_1e21_V_per_m2": 21.6, "asymmetry": 0.67, "Vzz_axis": "along c", "isotope": "115In", "quadrupole_coupling_size_MHz": 403, "highest_NQR_line_MHz": 64.6}}}, "structure": {"cell": {"a": 4.15, "b": 5.308, "c": 7.448}, "sites": [["Mg", "4i", 0, 0, 0.3027], ["Ni", "4g", 0, 0.2808, 0], ["In", "2b", 0, 0.5, 0.5]], "relaxed_in": "r²SCAN", "starting_structure": "a calculated one from the Alexandria database"}, "ground_state": {"method": "r²SCAN", "program": "our DFT code", "energy_above_hull_meV_per_atom": 39, "magnetic_order": "none"}, "notes_on_the_results": {"notes": ["By Löwdin's projections, In's p orbital along the axis of Vzz holds 1.00 electrons, and the two across it 1.08 each on average. These counts move charge from anions to cations, so they compare only between sites with like neighbours, and to about 0.03 electron. In our tests an imbalance of under 0.2 electron followed the gradient poorly.", "At Mg and Ni, a coarser mesh of k-points may change the gradient by up to a quarter, or by 0.04 × 10²¹ V/m² where it is small.", "Where the asymmetry is near 1, Vzz's sign and axis say little."]}, "run_times": {"this_property": ["Our DFT code, r²SCAN single point with electric field gradients (5 atoms, 4,800 k-points): 7 s on 16 vCPUs (AMD EPYC).", "Our DFT code, r²SCAN single point with electric field gradients (5 atoms, 2,592 k-points): 28 s on 4 vCPUs (Intel Xeon).", "Our DFT code, r²SCAN single point (5 atoms, 1,152 k-points): 26 s on 4 vCPUs (Intel Xeon).", "Together these used 5.5 vCPU-minutes."]}}